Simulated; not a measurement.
{"step": "Ni(tmeda)Cl2* + Al* → Ni(tmeda)Cl* + AlCl*", "abbreviations": {"tmeda": "tetramethylethylenediamine, C6H16N2"}, "face": "Ni(111)", "about": "Part of a network of reactions for the thermal atomic layer deposition of Ni on itself. The slab was cut from the crystal at rev-vdW-DF2's lattice (a = 3.497 Å), and is 6.1 Å thick, with its lowest 50% of atoms held. It's a magnet in rev-vdW-DF2, with up to 0.7 μB on an atom, and the learned potentials that proposed its structures take no spin. In rev-vdW-DF2's tests of this slab with Cl, CO and an adatom, a finer k-mesh than the energies' moved an energy of adsorption by up to 0.01 eV (0.8%), a wider cell (where the site was the same) by 0.007 eV (0.4%), and more held layers by 0.01 eV (0.6%), where the percentages are of those energies' mean size. r²SCAN+rVV10 makes the clean slab a stronger magnet than rev-vdW-DF2 does (0.81 μB an atom against 0.65), and can stand apart on it: counted from CH₄ and H₂, it puts a C atom 0.48 eV higher, against at most 0.13 on the pure metals without spin.", "method": "Plane-wave PAW DFT in our DFT code. rev-vdW-DF2 made the structures and vibrations, from starts that learned potentials proposed, and r²SCAN+rVV10, optB88-vdW and RPBE are single points on those structures. optB88-vdW is close kin to rev-vdW-DF2, so their agreement shows little, and RPBE has no dispersion, so it binds large fragments too weakly. A star marks what is adsorbed. Each fragment is alone in its cell on a clean face, where a film that grows is crowded and rough. Energies are electronic, with no zero-point energy unless they say so. The slab is Ni100, with its lowest 50 atoms held, in a cell of 1.32 nm² by 25 Å, with a dipole correction. Its k-mesh is 2×2 shifted for structures and 2×2 shifted for energies, which are extrapolated from a Gaussian smearing of 0.2 eV. Each energy had a search for lower electronic states. rev-vdW-DF2's also tested for a magnet, and the other methods have spin only where it found one. Wavenumbers are with the slab held still, so by the reduced mass the stretch of a bond to one of its atoms is too low, by up to about half where that atom is much the lighter. Reactants and products are each at their lowest found, and apart, from runs that aren't among those timed here. For a metal complex that any cycle doses, a whole silane, H2, O2, O3 and N2O, that is only among the forms in which it lands from the gas. Atoms count as bonded within 1.22 times the sum of their covalent radii plus 0.1 Å, and hollows of different stacking aren't told apart.", "search": "The learned potential PET-MAD began 36 scans and 80 guesses with the bonds half made, and refined the lowest. DFT tried 1 of the lowest paths, and a lower one may exist. Moves between sites and conformers are taken to be faster than the step. One calculator jumped between all these structures, which is the likely cause of any warning on its trajectory's energy.", "known_errors": ["Against 15 barriers of small molecules on Ru, Rh, Ir and NiAl, derived from measurements (three are those of functionals that match molecular beams, one of them RPBE), the mean absolute error was 0.41 eV (46% of the mean size) in rev-vdW-DF2, 0.50 (55%) in r²SCAN+rVV10, 0.35 (39%) in optB88-vdW and 0.16 (18%) in RPBE. On average rev-vdW-DF2 put the 7 from the gas 0.56 eV (77%) too low, the 5 splittings on the surface 0.29 eV (31%) too low and the 3 recombinations 0.28 eV (22%) too high. In rev-vdW-DF2, 29 differences between them of over 0.2 eV (0.87 on average) were 58% off, and 86% had the right sign. So rev-vdW-DF2 missed our pass mark (0.2 eV and 25%, with differences under 50% off and 85% right in sign). RPBE met it. Trends between faces are barely tested. No measured case had a halogen, a precursor or a large ligand, or was on Mo or a silicide.", "In all 26 whole reactions that were checked against tabulated enthalpies (of metal halides, carbonyls and RuO₄), all four methods put the way from the gaseous precursor to the film too far uphill, by a mean 1.6 to 1.9 eV a molecule (47% to 57% of the mean size). Their spread doesn't show this error, and how it's shared among the steps is unknown.", "A random 162 steps were searched again on PET-MAD alone, about three times as hard and from another seed. In rev-vdW-DF2 its top was over 0.1 eV lower (about 14% of a typical barrier) in 24, and that much higher in 11. Only 10 of the lower ones were converged saddles that lead to the products, and those were at most 0.5 eV lower.", "As a test of the program alone, VASP made r²SCAN+rVV10 single points on the same structures for 1099 steps of smaller fragments without spin. Its barriers differed from our DFT code's by a mean 0.004 eV (0.6% of their mean size), and by at most 0.03."], "outcome": "In DFT a rough band between a minimum of the reactants and one of the products showed no saddle above both, so the top is the highest minimum on it.", "top_above_the_reactants_eV": {"rev-vdW-DF2": 0.05, "r²SCAN+rVV10": 0.08, "optB88-vdW": 0.05, "RPBE": 0.1, "range": "0.05 eV, of values near zero (0.03 eV without RPBE)"}, "reaction_energy_eV": {"rev-vdW-DF2": -1.66, "r²SCAN+rVV10": -1.54, "optB88-vdW": -1.66, "RPBE": -1.97, "range": "0.43 eV, 25% of their mean size (0.12 eV without RPBE)", "signs": "agree"}, "rates": {"about": "By transition-state theory, at kT/h over the highest in free energy of the top and the two sides, with no tunnelling, diffusion or count of equivalent paths. Where two fragments meet, a constant is per site, and is to be multiplied by both coverages. The adsorbate's atoms vibrate harmonically on a rigid slab, with imaginary modes and those under 50 cm⁻¹ raised to that, which understates the entropy of what is loosely bound.", "°C": [200, 300, 400], "forward": {"rev-vdW-DF2_zero_point_change_to_the_top_eV": 0.0, "rev-vdW-DF2_prefactor_over_the_top_at_300_°C_per_s": "1.5e+13", "log10_rate_constant_per_s": {"rev-vdW-DF2": [12.5, 12.7, 12.8], "r²SCAN+rVV10": [12.3, 12.5, 12.7], "optB88-vdW": [12.5, 12.7, 12.9], "RPBE": [12.0, 12.3, 12.5], "range": [0.5, 0.4, 0.4], "range_without_RPBE": [0.2, 0.2, 0.2]}}, "backward": {"rev-vdW-DF2_zero_point_change_to_the_top_eV": -0.01, "rev-vdW-DF2_prefactor_over_the_top_at_300_°C_per_s": "8.2e+12", "log10_rate_constant_per_s": {"rev-vdW-DF2": [-5.4, -2.1, 0.2], "r²SCAN+rVV10": [-4.3, -1.2, 1.0], "optB88-vdW": [-5.4, -2.1, 0.2], "RPBE": [-9.2, -5.2, -2.5], "range": [4.9, 4.0, 3.5], "range_without_RPBE": [1.1, 0.9, 0.8]}}}, "in_rev-vdW-DF2": {"apart": {"Ni(tmeda)Cl2*": "Ni to 1 Ni; Cl to 1 Ni; Cl to 2 Ni", "Al*": "Al to 3 Ni", "AlCl*": "Al to 3 Ni", "Ni(tmeda)Cl*": "Ni to 3 Ni; Cl to 1 Ni"}, "along_the_path": {"before": {"eV_against_the_top_on_the_structures_mesh": 0.0, "parting_Ni1–Cl26_Å": 2.3, "forming_Cl26–Al28_Å": 3.84, "bonded": "Ni to 1 Ni; Cl to 1 Ni; Cl to 2 Ni; Al to 3 Ni"}, "top": {"eV_against_the_top_on_the_structures_mesh": 0.0, "parting_Ni1–Cl26_Å": 2.3, "forming_Cl26–Al28_Å": 3.84, "bonded": "Ni to 1 Ni; Cl to 1 Ni; Cl to 2 Ni; Al to 3 Ni"}, "after": {"eV_against_the_top_on_the_structures_mesh": -2.14, "parting_Ni1–Cl26_Å": 7.35, "forming_Cl26–Al28_Å": 2.13, "bonded": "Ni to 3 Ni; Cl to 3 Ni; Al to 3 Ni"}}, "at_the_top": {"bonds_to_the_slab_Å": {"Ni1–Ni(s)": [2.74], "Cl26–Ni(s)": [2.24], "Cl27–Ni(s)": [2.29, 2.31], "Al28–Ni(s)": [2.33, 2.35, 2.4]}, "own_bonds_Å": {"Ni1–N6": 2.1, "C2–N6": 1.48, "N6–C7": 1.48, "N6–C11": 1.48, "C11–C14": 1.51, "Ni1–N17": 2.17, "C14–N17": 1.48, "N17–C18": 1.48, "N17–C22": 1.48, "Ni1–Cl26": 2.3, "Ni1–Cl27": 2.3}, "bader_charge_e": 0.65, "bader_charges_e": {"Ni1": 0.64, "C2": 0.29, "N6": -0.94, "C7": 0.28, "C11": 0.31, "C14": 0.31, "N17": -0.94, "C18": 0.27, "C22": 0.31, "Cl26": -0.54, "Cl27": -0.51, "Al28": 0.9}, "work_function_eV": {"clean": 5.34, "with_it": 3.44}, "d_band_centre_of_the_bonded_atoms_when_clean_eV": -1.46, "moment_of_the_cell_μB": {"clean": 64.57, "with_it": 64.13}, "largest_move_of_a_slab_atom_Å": 0.11, "wavenumbers_cm-1": "25 41 52 54 70 79 94 107 114 132 134 144 157 173 196 208 211 222 232 242 250 270 271 280 292 298 364 393 430 442 458 475 585 762 788 924 937 984 994 1003 1029 1048 1075 1077 1106 1141 1164 1193 1221 1224 1263 1269 1335 1365 1380 1381 1406 1411 1413 1417 1424 1428 1437 1441 1443 1445 1452 1466 2873 2875 2885 2891 2896 2917 2945 2949 2965 2992 2995 2998 3012 3017 3050 3052", "structure_Å": "Ni1 0.00 0.00 2.78; C2 -1.01 -1.53 5.02; H3 -0.74 -0.58 5.51; H4 -0.95 -2.35 5.75; H5 -2.04 -1.43 4.66; N6 -0.13 -1.80 3.86; C7 -0.66 -2.98 3.15; H8 -1.66 -2.75 2.75; H9 0.00 -3.23 2.31; H10 -0.73 -3.85 3.84; C11 1.25 -2.08 4.29; H12 1.27 -2.92 5.01; H13 1.81 -2.41 3.39; C14 1.88 -0.85 4.89; H15 2.92 -1.05 5.19; H16 1.33 -0.55 5.80; N17 1.82 0.28 3.93; C18 3.01 0.24 3.06; H19 2.95 1.05 2.32; H20 3.94 0.38 3.66; H21 3.06 -0.71 2.52; C22 1.82 1.56 4.67; H23 1.87 2.40 3.97; H24 2.70 1.62 5.35; H25 0.90 1.65 5.27; Cl26 -2.26 0.00 2.34; Cl27 0.14 2.15 1.96; Al28 -4.91 -2.73 1.87; Ni(s) 0.16 0.10 0.05; Ni(s) -2.36 0.13 0.10; Ni(s) -1.13 2.34 0.04; Ni(s) 1.40 2.31 0.05; Ni(s) -3.59 -2.01 0.00; Ni(s) -4.81 -4.15 0.00; Ni(s) -6.08 -1.97 0.00"}}, "notes": ["Ni(tmeda)Cl2* is taken as it lands from the gas, with no full bond from its Ni to the slab. A form with one may be much lower, and may be the one in which it lands on another face.", "Whatever has over nine atoms other than H is in a wider cell than the rest. Each energy is taken against its own cell's clean slab.", "Past the top further bonds part, to give Ni(tmeda)* + AlCl* + Cl*, so the path doesn't end at the equation's products, and any backward rate follows only from detailed balance."], "run_times": ["a search for a fragment's poses with the learned potential PET-MAD (127 atoms): 1,421 s on 16 vCPUs (Intel Xeon).", "a search for a step's saddles with the learned potential PET-MAD (128 atoms): 7,456 s on 16 vCPUs (Intel Xeon).", "rev-vdW-DF2 search for a saddle and its ends in our DFT code, with the learned potential PET-MAD choosing the steps (128 atoms): 17,915 s on 16 vCPUs (Intel Xeon).", "rev-vdW-DF2 relaxation of a slab in our DFT code (100 atoms): 535 s on 16 vCPUs (Intel Xeon).", "rev-vdW-DF2 single point on a slab in our DFT code, with a search for lower electronic states, 3 runs (100 to 128 atoms): 339 to 577 s each on 16 vCPUs (AMD EPYC, Intel Xeon).", "r²SCAN+rVV10 single point on a slab in our DFT code, with a search for lower electronic states, 2 runs (100 to 128 atoms): 732 to 1,052 s each on 16 vCPUs (AMD EPYC, Intel Xeon).", "optB88-vdW single point on a slab in our DFT code, with a search for lower electronic states, 2 runs (100 to 128 atoms): 287 to 526 s each on 16 vCPUs (Intel Xeon).", "RPBE single point on a slab in our DFT code, with a search for lower electronic states, 2 runs (100 to 128 atoms): 289 to 389 s each on 16 vCPUs (AMD EPYC, Intel Xeon).", "rev-vdW-DF2 force constants of an adsorbate by finite differences in our DFT code, 5 runs (128 atoms): 1,624 to 3,680 s each on 16 vCPUs (AMD EPYC, Intel Xeon)."]}